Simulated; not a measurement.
{"formula": "Cs2CuNbSe4", "space_group": "Fddd", "property": "spin–orbit splittings at the band edges", "method": {"name": "r²SCAN with spin–orbit coupling", "program": "dft", "known_error": "In our tests on 11 semiconductors with no atom heavier than tellurium, r²SCAN's split-off energies were typically 5% under the measured ones (in Carrier and Wei, arXiv:cond-mat/0403409), while its gaps are usually too narrow, and its spin splittings have had only one test against measurement (Sakano et al., arXiv:1205.3005)."}, "notes": ["The bands, and so the gap, were made self-consistent with spin–orbit coupling, with no atom moved.", "The crystal has an inversion, which with time reversal keeps every level twofold, so no band's spins are split.", "Coordinates of k are in the reciprocal axes of the conventional cell.", "The remaining notes are on the crystal's structure and ground state.", "r²SCAN+rVV10 puts Cu's and Ag's filled d levels too high, so such a compound's gap is typically 0.6 to 1.1 eV too narrow, and can close."], "values": {"r²SCAN_gap_without_the_coupling_eV": 1.89, "r²SCAN_gap_with_the_coupling_eV": 1.86, "valence_top_at": "near k = (0.53, 0.01, 0.86)", "conduction_bottom_at": "Γ", "valence_spin_splitting_meV": 0, "valence_spin_splitting_coefficient_α_eV_Å": 0, "conduction_spin_splitting_meV": 0, "conduction_spin_splitting_coefficient_α_eV_Å": 0}, "structure": {"origin_choice": 2, "cell": {"a": 5.773, "b": 14.454, "c": 25.259}, "sites": [["Cs", "16g", 0.125, 0.125, 0.4461], ["Cu", "8a", 0.125, 0.125, 0.125], ["Nb", "8b", 0.125, 0.125, 0.625], ["Se", "32h", 0.1219, 0.2796, 0.9295]], "relaxed_in": "r²SCAN+rVV10", "starting_structure": "a measured one from the Crystallography Open Database"}, "ground_state": {"method": "r²SCAN+rVV10", "program": "dft", "energy_above_hull_meV_per_atom": 0, "magnetic_order": "none"}, "notes_on_the_results": {"notes": ["Without the coupling, neither edge is a threefold level that lies clear of the other bands, so no split-off energy is given."]}, "run_times": {"this_property": ["r²SCAN single point, 2 runs (16 atoms): 13 s (20 k-points) and 23 s (80 k-points) on 4 vCPUs (AMD EPYC).", "r²SCAN single point with band energies, 3 runs (16 atoms, 20 k-points): from 7 s (bands at 27 k-points) to 17 s (bands at 45 k-points) on 16 vCPUs, summing to 38 s.", "r²SCAN+SOC single point with band energies (16 atoms, 20 k-points, with a search for the band edges over many further k-points): 20 s on 16 vCPUs (AMD EPYC).", "Together these used 18 vCPU-minutes."]}}